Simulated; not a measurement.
{"formula": "Sc9ZrAl2", "space_group": "P4/mmm", "property": "orbital make-up of the electronic states", "method": {"name": "r²SCAN, with Löwdin's projections of the states", "program": "our DFT code", "known_error": "In our tests on 61 crystals, our DFT code and VASP agreed within 0.05 eV on a centre and 1 point on a share nine times in ten, but another choice of orbitals often changes a share by 10 to 60% of itself, and typically moves a centre by 0.1 eV, or by 0.3 for an early metal's d and 0.7 for a metal's p."}, "notes": ["Our DFT code projects the states on free atoms' orbitals, made orthogonal by Löwdin's method, and our own script averages over energy, so counts and shares are approximate.", "A shell's centre is the mean energy of the middle 80% of its filled states, over all its element's atoms, and its marks are the means around their 10% and 90% points. Its count includes its share of the bonds, so a formally empty shell has one too.", "Energies are from the Fermi level, and states are counted down to −17 eV. A shell may have gaps between its marks, so its centre is a mean and needn't be a level. Weight in a distant band can pull a mark far out, and the centre too.", "Densities of states are of both spins, and are converged to about 5%, except beside narrow peaks and in dips. Those at the Fermi level are averaged over about 0.1 eV, so beside a steep edge they take in its tail.", "The rest of the states lies in shells that aren't named, such as most elements' outer s, or in no orbital, as between the atoms. Most metals' empty p shells aren't projected on, so their neighbours' counts and shares take in part of that weight.", "The d shell of Sc is wide enough to take in part of the neighbours' states, so its weight in the filled states and at the Fermi level can be too high.", "The remaining notes are on the crystal's structure and ground state.", "r²SCAN can give a metal moments that are too large, or that the real one lacks, and can choose the wrong order."], "structure": {"cell": {"a": 4.496, "c": 13.483}, "sites": [["Sc", "1a", 0, 0, 0], ["Sc", "2e", 0, 0.5, 0.5], ["Sc", "2g", 0, 0, 0.3396], ["Sc", "4i", 0, 0.5, 0.1717], ["Zr", "1c", 0.5, 0.5, 0], ["Al", "2h", 0.5, 0.5, 0.3368]], "relaxed_in": "r²SCAN", "starting_structure": "a calculated one from the Alexandria database"}, "values": {"filled_shells": {"Sc 3d": {"electrons_per_atom": 1.8, "centre_eV": -0.97, "lower_mark_eV": -2.6, "upper_mark_eV": -0.1}, "Zr 4d": {"electrons_per_atom": 3.4, "centre_eV": -0.87, "lower_mark_eV": -2.0, "upper_mark_eV": -0.2}, "Al 3p": {"electrons_per_atom": 2.8, "centre_eV": -1.79, "lower_mark_eV": -3.5, "upper_mark_eV": -0.6}}, "states_at_the_fermi_level_per_eV_per_atom": 0.94, "mean_states_per_eV_per_atom_in_ranges_from_the_fermi_level": {"−1.5 to 0 eV": 1.12, "−0.3 to 0 eV": 1.32, "0 to 0.3 eV": 0.75, "0 to 1.5 eV": 1.25}, "shares_at_the_fermi_level_percent": {"Sc 3d": 75, "Zr 4d": 10, "Al 3p": 4, "the rest": 12}, "states_at_the_fermi_level_per_eV_per_atom_of_its_element": {"Sc 3d": 0.94, "Zr 4d": 1.13, "Al 3p": 0.21}}, "ground_state": {"method": "r²SCAN", "program": "our DFT code", "energy_above_hull_meV_per_atom": 58, "magnetic_order": "antiferromagnetic"}, "notes_on_the_results": {"notes": ["Within 1.5 eV of the Fermi level the density of states, per eV and atom and averaged over about 0.1 eV, is highest (1.78) at +1.45 eV. Within 1.5 eV of the Fermi level it is lowest (0.68) at +0.10 eV."]}, "run_times": {"this_property": ["Our DFT code, r²SCAN single point with density of states (12 atoms, 192 k-points, 1,125-point k-mesh for the density of states, spin-polarised): 1.7 min on 16 vCPUs (AMD EPYC)."]}}